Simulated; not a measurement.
{"formula": "K2SnF6", "space_group": "P4_2/mnm", "property": "band gap", "method": {"name": "HSE06, without phonons or spin–orbit coupling, but for the values that name the coupling", "program": "dft"}, "notes": ["The change that spin–orbit coupling makes to the gap is from HSE06 made self-consistent with it."], "values": {"band_gap_eV": 7.85, "gap_type": "direct", "valence_top_at": "Γ", "conduction_bottom_at": "Γ", "least_direct_gap_eV": 7.85, "band_gap_with_spin_orbit_eV": 7.85, "least_direct_gap_with_spin_orbit_eV": 7.85}, "structure": {"cell": {"a": 5.526, "c": 11.208}, "sites": [["K", "4e", 0, 0, 0.3371], ["Sn", "2a", 0, 0, 0], ["F", "4f", 0.2529, 0.2529, 0], ["F", "8j", 0.3268, 0.3268, 0.3713]], "relaxed_in": "r²SCAN", "starting_structure": "a guess, made by putting other elements into another crystal's structure, and relaxing or resizing it with learned potentials"}, "ground_state": {"method": "r²SCAN", "program": "dft", "energy_above_hull_meV_per_atom": 17, "band_gap_eV": 6.43, "band_gap_with_spin_orbit_eV": 6.43, "magnetic_order": "none"}, "notes_on_the_results": {"notes": ["The remaining notes are on the crystal's structure and ground state.", "The crystal lies 17 meV per atom above another structure of this formula, one from the Materials Project in space group P-3m1."], "on_the_method": {"known_error": "In our tests on 19 halides to which it gave over 6 eV, HSE06 was 2 eV narrower than the measured gap on average."}}, "run_times": {"this_property": ["HSE06 single point with band energies (18 atoms, 16 k-points, bands at 3 k-points): 8 s on 16 vCPUs (AMD EPYC).", "HSE06 single point (18 atoms, 18 k-points): 17 s on 16 vCPUs (Intel Xeon).", "HSE06+SOC single point (18 atoms, 18 k-points): 2.5 min on 16 vCPUs (Intel Xeon).", "Together these used 47 vCPU-minutes."]}}